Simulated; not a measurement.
{"formula": "HgBeSe2", "space_group": "Pna2_1", "property": "spin–orbit splittings at the band edges", "method": {"name": "r²SCAN with spin–orbit coupling", "program": "dft", "known_error": "In our tests on 11 semiconductors with no atom heavier than tellurium, r²SCAN's split-off energies were typically 5% under the measured ones (in Carrier and Wei, arXiv:cond-mat/0403409), while its gaps are usually too narrow, and its spin splittings have had only one test against measurement (Sakano et al., arXiv:1205.3005)."}, "notes": ["The bands, and so the gap, were made self-consistent with spin–orbit coupling, with no atom moved.", "The remaining notes are on the crystal's structure and ground state.", "The gap in r²SCAN is typically 20 to 30% too narrow, by our tests.", "With spin–orbit coupling a gap in r²SCAN is usually too narrow, so it needn't be nearer the real one than the gap without."], "values": {"r²SCAN_gap_without_the_coupling_eV": 1.44, "r²SCAN_gap_with_the_coupling_eV": 1.34, "valence_top_at": "Γ", "conduction_bottom_at": "Γ", "valence_split_off_energy_eV": 0.35, "valence_spin_splitting_meV": 0, "valence_spin_splitting_coefficient_α_eV_Å": 0.06, "conduction_spin_splitting_meV": 0, "conduction_spin_splitting_coefficient_α_eV_Å": 0.06}, "structure": {"cell": {"a": 6.795, "b": 8.028, "c": 6.568}, "sites": [["Hg", "4a", 0.0884, 0.1249, 0], ["Be", "4a", 0.0717, 0.6255, 0.0068], ["Se", "4a", 0.0532, 0.5962, 0.6654], ["Se", "4a", 0.1098, 0.1527, 0.598]], "relaxed_in": "r²SCAN", "starting_structure": "a calculated one from the Alexandria database"}, "ground_state": {"method": "r²SCAN", "program": "dft", "energy_above_hull_meV_per_atom": 30, "magnetic_order": "none"}, "notes_on_the_results": {"notes": ["Without the coupling, the valence edge at Γ has three levels within 144 meV. With it, the second pair of levels there lies 75 meV lower than the first, and the third 405 meV lower. That fits one threefold level which the crystal field has split, with a split-off energy of 349 meV, though the levels' orbitals weren't examined.", "Without the coupling, the conduction edge isn't a threefold level that lies clear of the other bands, so it gets no split-off energy.", "Spins at the valence edge: the band's two branches lie within 1 meV of each other. Near Γ they part by 2αk, with a linear coefficient α of 0.06 eV Å along [0 1 0] and next to nothing across it. The spins mix Rashba's pattern with Dresselhaus's. Their component along any one axis makes up at most 88% of their squared length, with each direction of k weighted by its splitting squared.", "Spins at the conduction edge: the band's two branches lie within 1 meV of each other. Near Γ they part by 2αk, with a linear coefficient α of 0.06 eV Å along [0 1 0] and next to nothing across it. The spins keep mostly to one axis, along [1 0 0]. Their component along it makes up 98% of their squared length, with each direction of k weighted by its splitting squared."]}, "run_times": {"this_property": ["r²SCAN+SOC single point with band energies (16 atoms, 36 k-points, with a search for the band edges): 11 min on 16 vCPUs (Intel Xeon)."]}}